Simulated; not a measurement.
{"formula": "Pb3BiV3O12", "space_group": "Cc", "property": "the gap and the moments in a hybrid functional", "method": {"name": "a hybrid functional, starting from the crystal as relaxed in r²SCAN", "program": "dft", "settings": {"hybrid": "r2SCANh"}, "run_in": "r²SCANh", "as_run": ["The DFT code calculated the crystal as relaxed in r²SCAN, with no atom moved, in r²SCANh, which has 10% exact exchange at every range, with the rest of exchange and correlation from r²SCAN."], "in_general": "Bands and any moments are made self-consistent in the hybrid from the ground state's magnetic order, with atoms held and without spin–orbit coupling. The less a crystal screens, the more exact exchange it needs. In our tests against 125 nonmagnetic solids' measured gaps, HSE06 was mostly nearer where PBE0 gave under 5 eV, which averaged 0.5 too wide. PBE0 was nearer above. Beyond 6.5 eV both fell short. The DFT code gives the levels and the moments, and our own scripts find the band edges among them.", "caveats": ["Spin–orbit coupling, which is left out, may narrow this gap. In our tests on 266 insulators with bismuth, pooled over methods from PBE and r²SCAN to hybrids and G₀W₀, it took 0.45 eV off the gap in the median, and up to 1.7.", "The real crystal is cubic, with Pb and Bi mixed on one site. This is an ordered model of it."]}, "notes": ["The DFT code calculated the crystal as relaxed in r²SCAN, with no atom moved, in r²SCANh, which has 10% exact exchange at every range, with the rest of exchange and correlation from r²SCAN."], "values": {"band_gap_by_r²SCANh_in_eV": 3.58}, "structure": {"cell": {"a": 10.793, "b": 15.259, "c": 9.339, "beta": 125.29}, "sites": [["Pb", "4a", 0, -0.0011, 0], ["Pb", "4a", 0.0828, 0.4217, 0.3463], ["Pb", "4a", 0.0958, 0.2506, 0.6848], ["Bi", "4a", 0.3375, 0.1646, 0.3456], ["V", "4a", 0.2526, 0.3719, 0.0987], ["V", "4a", 0.3135, 0.0628, 0.9693], ["V", "4a", 0.4429, 0.3104, 0.7148], ["O", "4a", 0.0514, 0.1165, 0.1912], ["O", "4a", 0.068, 0.3469, 0.9228], ["O", "4a", 0.1491, 0.0799, 0.7709], ["O", "4a", 0.2529, 0.3288, 0.5703], ["O", "4a", 0.2594, 0.4041, 0.2769], ["O", "4a", 0.2826, 0.0776, 0.1304], ["O", "4a", 0.3141, 0.4564, 0.037], ["O", "4a", 0.3626, 0.2798, 0.1536], ["O", "4a", 0.3806, 0.0427, 0.4876], ["O", "4a", 0.4449, 0.1335, 0.9941], ["O", "4a", 0.4794, 0.2067, 0.6742], ["O", "4a", 0.4879, 0.3211, 0.9214]], "relaxed_in": "r²SCAN", "starting_structure": "a calculated one from the Materials Project"}, "notes_on_the_results": {"notes": ["Band gap (r²SCANh): 3.58 eV, indirect, from the zone-boundary point k = (1, 0, −0.5) to a point near k = (0, 0.5, 0). The least direct gap is 3.69 eV, at a point near k = (0.03, 1, −0.43). Spin–orbit coupling, which is left out, may narrow this gap. In our tests on 266 insulators with bismuth, pooled over methods from PBE and r²SCAN to hybrids and G₀W₀, it took 0.45 eV off the gap in the median, and up to 1.7. r²SCAN's own gap is 2.87 eV, and its least direct gap is 2.97 eV. Here k is in the reciprocal axes of the conventional cell."]}, "run_times": {"this_calculation": ["r²SCANh single point with band energies (38 atoms, 3×3×3 k-mesh, bands at 7 k-points): 80 s on 32 vCPUs (AMD EPYC)."]}}